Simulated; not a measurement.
{"subject": "A step of wet etching: the Ta–O bond of TaO(OH)₂–OTaO(OH)₂, attacked in water by H₃O⁺ (hydrolysis), with 2 further water molecules", "context": "The cluster is a free molecule that stands for one site of Ta₂O₅, with no lattice to hold it. A metal starts with at most four neighbours here, fewer than it has in many solids, and so may react far more easily than its film. Its levels include its uptake of water, which is taken to be fast, so they aren't like for like with a nonmetal's. It can take up only the case's own few waters, which it shares with any second metal, so it may still have too few. The etchant is met in acid baths. Clusters and etchants are crossed systematically, so this needn't be a workable etch, and one step's rate isn't a film's etch rate.", "cluster_smiles": "[O]=[Ta]([OH])([OH])[O:2][Ta:1](=[O])([OH])[OH]", "etchant_smiles": "[OH3+:3]", "numbered_atoms": "1 is the centre, 2 leaves it, and 3 or an atom like it attacks. Protons on N, O, S and halogens are free to move, so the names are of the starting forms.", "total_charge": 1, "method": {"search": "A learned potential (OrbMol-v2), with a correction for the solvent that we fitted to DFT, searched at random for the complexes, intermediates and saddles, with protons passing directly or by way of the other molecules. It kept only paths on which the named etchant breaks the named bond, though a water may bind the centre too, and which leave the cluster's other bonds whole. So an attack by another of the molecules, on another bond or on a capping group may be faster. It also left out structures with a further bridge to a metal, which can be much lower. Most of that search ran on a quicker network that we taught to copy the potential, which then refined the lowest. A second search tried more of the waters on each metal, and other ways of sharing them and their protons, at the minima and saddles of the likelier paths, and a third did so again at those that then seemed to decide the barrier. DFT converged those that seemed clearly lower, and ωB97M-V chose among them. B3LYP-D4 binds each of a metal's ligands about 10 kJ/mol more weakly than ωB97M-V. That, and its liking for H₃O⁺, were then allowed for in choosing those forms, the paths and the side wells. All structures are closed shells, so no path by way of radicals, or of the solid's own electrons and holes, was searched.", "structures_and_vibrations": "B3LYP-D4 in PySCF, in a C-PCM continuum of water with SMD's radii (but at least 2 Å for metals), then converged the lowest candidates, followed each saddle downhill to both its ends by relaxations in short steps, and gave the vibrations, by differences of its forces. Its basis is def2-SVP on H to F, and def2-TZVP on heavier atoms without the main groups' f functions, with diffuse functions on N, chalcogens and halogens. Every structure, vibration and energy here is from DFT or beyond. ", "energies": "Final energies are single points by PySCF, in the def2-TZVPD basis with density fitting, in SMD's continuum of water at 25 °C, with SMD18's radii for Br and I and at least 2 Å for each metal. Elements past Kr have def2's scalar-relativistic core potentials, and there is no other relativity, no spin–orbit coupling and no counterpoise correction. The second continuum is C-PCM, with 1.2 times the van der Waals radii (1.32 Å for H, and at least 2.4 Å for metals) and no surface tensions. The values in a vacuum are on the same structures. There most ions with two or more negative charges don't bind their last electrons, which only the basis holds in. CCSD(T) is a composite estimate of its basis limit in a vacuum, with ωB97M-V's solvation energy added: Hartree–Fock in quadruple zeta, MP2's correlation extrapolated from triple and quadruple zeta (both by PySCF), and Psi4's DLPNO-CCSD(T) less its local MP2 in triple zeta, with its normal cut-offs, but for a tight one on pairs and looser ones on triples. The bases are jun-cc-pV(n+d)Z for H, B to F and Al to Cl, cc-pwCVnZ for the d block, and aug-cc-pwCVnZ less its highest diffuse shell for the heavier p block, with core potentials from Cu on. The d block's outer cores and the heavier p block's d shells are correlated, and other cores are frozen. On 14 small reactions of ours, the local approximation was 0.014 eV (0.6% of their mean size) from canonical CCSD(T) on average, and at most 0.04 eV (3%), and bound every complex a little too weakly.", "charges_and_bond_orders": "Charges, Wiberg's bond orders (both in intrinsic atomic orbitals) and frontier levels are ωB97M-V's in SMD. Atoms are numbered by their lines in that point's own structure, and angles are in degrees.", "free_energies": "A free energy adds to each method's energy the zero-point and thermal terms of a rigid rotor and harmonic oscillator, with Grimme's free-rotor entropy for soft modes, at 1 mol/L. Each state is the lowest arrangement that was found for it, with no symmetry number or entropy of conformers, so values are for one bond. Changes of conformer and of hydrogen bonds, the moves of protons away from an intermediate's centre or within the reactants' and products' complexes, and a metal's uptake of water are all taken to be fast.", "barriers_and_rates": "The barrier is the largest rise in free energy along the path, from the separate reactants, their complex, or any intermediate that is reached before that rise's top. B3LYP-D4, with estimated thermal terms, judges which minima off the path are so reached. But where such a minimum seemed deep enough to raise the barrier, and its way in lay within about 30 kJ/mol of that top, ωB97M-V at 25 °C settles it for all methods. Every method's barrier is along the path that is lowest by ωB97M-V, which needn't be its own lowest. Rates are Eyring's, with no tunnelling or recrossing. The continuum is that of pure water at 25 °C at every temperature, which is a rough stand-in for a hot or concentrated bath, and its own entropy is counted in the energy. Bringing molecules together costs a gas's entropy here, so a barrier from the separate reactants probably grows too fast with temperature, by roughly 15 kJ/mol in 100 K, and these rates give no reliable activation energy."}, "known_errors": "These calculations missed their check against measurements, in every method. On 31 measured rates of molecules in water, ωB97M-V's barriers are 13 kJ/mol (17%) off on average, which is over a hundredfold in rate. It orders 49 of 53 clearly different pairs of molecules' rates rightly, but its differences are about as far off as the measured ones are large. Against 19 etch rates of Si, Ge and their compounds, each taken as one site's barrier, it's 27 kJ/mol (30%) off, and orders only 16 of 21 clear pairs rightly, so it doesn't predict selectivities. Its 22 activation energies are 30 kJ/mol (51%) too low on average. No molecule tested an oxidation, fluoride's attack on Si, or any bond of Si or Ge but Si–O, and nothing tested HfO₂, ZrO₂, a low-k film or any III–V compound but AlN. For metals, ωB97M-V's barriers are 15 kJ/mol (29%) too low on average for eight exchanges on dissolved Al and Ga. Against nine etch rates of metals' oxides they are 44 (54%) too low, and order only 8 of 14 clear pairs rightly. Water's own path also runs in such a bath, so a barrier above water's doesn't mean that this etchant slows the step. In our own tests, three new searches in place of the one, with an earlier and less thorough way of following them up, moved 102 barriers by 4 kJ/mol (6%) on average, 13 of them by over 10, and by at most 26. Converging and vibrating the structures again in a triple-zeta basis on every atom moved 21 smaller cases' barriers by 1.2 kJ/mol (1.4%) on average, and by at most 4. The forces leave out the grid's response. Adding it, on a finer grid, moved 34 structures' free energies by 0.3 kJ/mol on average (0.4% of a typical barrier), and by at most 3.", "separate_reactants": {"about": "The zero of every level is the cluster alone at 1 mol/L, and the etchant together with its waters at 1 mol/L, each in the continuum. Its metal has taken up no more water there, so the other levels include any that it then binds.", "cluster": {"centre": "Ta6", "centre's_charge": 2.02, "centre's_neighbours": [{"atoms": "Ta6–O5", "group": "O(Ta), which leaves", "length_ang": 1.925, "bond_order": 0.86, "charge": -0.82, "hydrogen_bonds_accepted": 0}, {"atoms": "Ta6–O7", "group": "O", "length_ang": 1.758, "bond_order": 1.72, "charge": -0.82, "hydrogen_bonds_accepted": 0, "angle_from_the_leaving_atom": 108}, {"atoms": "Ta6–O8", "group": "OH", "length_ang": 1.923, "bond_order": 0.92, "charge": -0.82, "hydrogen_bonds_accepted": 0, "angle_from_the_leaving_atom": 110}, {"atoms": "Ta6–O9", "group": "OH", "length_ang": 1.923, "bond_order": 0.91, "charge": -0.82, "hydrogen_bonds_accepted": 0, "angle_from_the_leaving_atom": 110}], "highest_filled_eV": -11.182, "lowest_empty_eV": 0.544}, "etchant_with_its_waters": {"molecules": "H₃O⁺ + 2 H₂O", "highest_filled_eV": -12.399}}, "mechanism": "hydrolysis, in which the metal's uptake of water isn't counted as a step of its own", "lowest_path_found": [{"point": "the reactants' complex", "molecules": "Ta₂H₁₁O₁₀⁺", "free_energy_at_25_C_kJ_per_mol": {"ωB97M-V": -87.4, "PBE0-D3(BJ)": -64.7, "r²SCAN-D4": -79.9, "LC-ωPBE-D3(BJ)": -85.8, "ωB97M-V in C-PCM": -131.7}, "energy_without_thermal_terms_by_ωB97M-V_kJ_per_mol": -149.9, "centre": "Ta6", "centre's_charge": 2.01, "centre's_neighbours": [{"atoms": "Ta6–O5", "group": "O(Ta), which leaves", "length_ang": 1.921, "bond_order": 0.9, "charge": -0.8, "hydrogen_bonds_accepted": 0}, {"atoms": "Ta6–O7", "group": "OH", "length_ang": 1.921, "bond_order": 0.95, "charge": -0.78, "hydrogen_bonds_accepted": 0, "angle_from_the_leaving_atom": 156}, {"atoms": "Ta6–O8", "group": "OH", "length_ang": 1.918, "bond_order": 0.95, "charge": -0.78, "hydrogen_bonds_accepted": 0, "angle_from_the_leaving_atom": 98}, {"atoms": "Ta6–O9", "group": "OH", "length_ang": 1.918, "bond_order": 0.95, "charge": -0.79, "hydrogen_bonds_accepted": 0, "angle_from_the_leaving_atom": 98}, {"atoms": "Ta6–O10", "group": "OH₂", "length_ang": 2.25, "bond_order": 0.32, "charge": -0.71, "hydrogen_bonds_accepted": 0, "angle_from_the_leaving_atom": 80}, {"atoms": "Ta6–O12", "group": "OH₂", "length_ang": 2.236, "bond_order": 0.34, "charge": -0.71, "hydrogen_bonds_accepted": 0, "angle_from_the_leaving_atom": 80}]}, {"point": "held point 1", "what": "No lower saddle was found for this part, in which Ta6–O5 breaks. In its place this is the structure relaxed with O5–Ta6 held apart, from which DFT falls to the bonded side when it's let go.", "force_left_on_that_bond_eV_per_ang": 0.07, "free_energy_at_25_C_kJ_per_mol": {"ωB97M-V": -31.6, "PBE0-D3(BJ)": -16.2, "r²SCAN-D4": -25.6, "LC-ωPBE-D3(BJ)": -30.2, "ωB97M-V in C-PCM": -47.9}, "energy_without_thermal_terms_by_ωB97M-V_kJ_per_mol": -92.1, "centre": "Ta6", "centre's_charge": 2.04, "centre's_neighbours": [{"atoms": "Ta6–O5", "group": "OH(Ta), which leaves", "length_ang": 3.738, "bond_order": 0, "charge": -0.79, "hydrogen_bonds_accepted": 0}, {"atoms": "Ta6–O7", "group": "OH", "length_ang": 1.918, "bond_order": 0.93, "charge": -0.81, "hydrogen_bonds_accepted": 0, "angle_from_the_leaving_atom": 67}, {"atoms": "Ta6–O9", "group": "O", "length_ang": 1.749, "bond_order": 1.79, "charge": -0.77, "hydrogen_bonds_accepted": 0, "angle_from_the_leaving_atom": 172}, {"atoms": "Ta6–O10", "group": "OH", "length_ang": 1.94, "bond_order": 0.85, "charge": -0.79, "hydrogen_bonds_accepted": 1, "angle_from_the_leaving_atom": 78}, {"atoms": "Ta6–O12", "group": "OH", "length_ang": 1.945, "bond_order": 0.83, "charge": -0.79, "hydrogen_bonds_accepted": 1, "angle_from_the_leaving_atom": 67}]}, {"point": "the products' complex", "molecules": "TaH₈O₆⁺ + TaH₃O₄", "free_energy_at_25_C_kJ_per_mol": {"ωB97M-V": -31.9, "PBE0-D3(BJ)": -17.1, "r²SCAN-D4": -24.5, "LC-ωPBE-D3(BJ)": -30.6, "ωB97M-V in C-PCM": -46.7}, "energy_without_thermal_terms_by_ωB97M-V_kJ_per_mol": -92.6, "centre": "Ta6", "centre's_charge": 1.99, "centre's_neighbours": [{"atoms": "Ta6–O5", "group": "OH(Ta), which leaves", "length_ang": 4.455, "bond_order": 0, "charge": -0.79, "hydrogen_bonds_accepted": 1}, {"atoms": "Ta6–O7", "group": "OH", "length_ang": 1.925, "bond_order": 0.93, "charge": -0.79, "hydrogen_bonds_accepted": 0}, {"atoms": "Ta6–O8", "group": "OH", "length_ang": 1.925, "bond_order": 0.93, "charge": -0.79, "hydrogen_bonds_accepted": 0}, {"atoms": "Ta6–O9", "group": "OH", "length_ang": 1.928, "bond_order": 0.92, "charge": -0.79, "hydrogen_bonds_accepted": 0}, {"atoms": "Ta6–O10", "group": "OH₂", "length_ang": 2.244, "bond_order": 0.33, "charge": -0.71, "hydrogen_bonds_accepted": 0}, {"atoms": "Ta6–O11", "group": "OH₂", "length_ang": 2.242, "bond_order": 0.33, "charge": -0.7, "hydrogen_bonds_accepted": 0}, {"atoms": "Ta6–O12", "group": "OH", "length_ang": 1.884, "bond_order": 1.04, "charge": -0.75, "hydrogen_bonds_accepted": 0}]}], "barrier": {"at_25_C_kJ_per_mol": {"ωB97M-V": 55.8, "PBE0-D3(BJ)": 48.4, "r²SCAN-D4": 55.4, "LC-ωPBE-D3(BJ)": 55.6, "ωB97M-V in C-PCM": 85.0}, "range_over_the_methods_kJ_per_mol": 36.6, "that_range_as_percent_of_ωB97M-V's_barrier": 66, "by_ωB97M-V_it_runs": "from the reactants' complex to held point 1", "its_parts_by_ωB97M-V_kJ_per_mol": {"energy_in_a_vacuum": 127.4, "the_continuum": -69.6, "zero_point_energy": -1.3, "thermal_enthalpy": -1.0, "minus_T_times_entropy": 0.2}, "the_same_rise_by_the_structures'_B3LYP-D4_kJ_per_mol": 43.9}, "rates": [{"celsius": 25, "barrier_by_ωB97M-V_kJ_per_mol": 55.8, "log10_of_the_rate_per_second_with_1_mol_per_L_of_etchant": {"ωB97M-V": 3.0, "PBE0-D3(BJ)": 4.3, "r²SCAN-D4": 3.1, "LC-ωPBE-D3(BJ)": 3.0, "ωB97M-V in C-PCM": -2.1}}, {"celsius": 80, "barrier_by_ωB97M-V_kJ_per_mol": 56.0, "log10_of_the_rate_per_second_with_1_mol_per_L_of_etchant": {"ωB97M-V": 4.6, "PBE0-D3(BJ)": 5.7, "r²SCAN-D4": 4.7, "LC-ωPBE-D3(BJ)": 4.6, "ωB97M-V in C-PCM": 0.3}}, {"celsius": 160, "barrier_by_ωB97M-V_kJ_per_mol": 56.4, "log10_of_the_rate_per_second_with_1_mol_per_L_of_etchant": {"ωB97M-V": 6.2, "PBE0-D3(BJ)": 7.0, "r²SCAN-D4": 6.3, "LC-ωPBE-D3(BJ)": 6.2, "ωB97M-V in C-PCM": 2.8}}], "net_reaction": {"about": "That bond's reaction with the neutral reagent, between separate molecules in the continuum with no explicit water, each at 1 mol/L but for water, which is pure. Against eight measured equilibria, ωB97M-V's net reactions are 28 kJ/mol (109%) too favourable for the four in which HF replaces a borate's OH, and 6 (47%) off on average for the rest.", "smiles": "O + [O]=[Ta]([OH])([OH])[O][Ta](=[O])([OH])[OH] >> [O]=[Ta]([OH])([OH])[OH] + [O]=[Ta]([OH])([OH])[OH]", "free_energy_at_25_C_kJ_per_mol": {"ωB97M-V": 5.1, "PBE0-D3(BJ)": 6.6, "r²SCAN-D4": 5.2, "LC-ωPBE-D3(BJ)": 6.6, "CCSD(T)": 13.6, "ωB97M-V in C-PCM": 5.5}, "energy_without_thermal_terms_by_ωB97M-V_kJ_per_mol": 28.0}, "starts_in_the_search": 11468, "doubts": ["Some of these results are doubtful; see the notes after them."], "series": ["MO(OH)₂–OMO(OH)₂, in which what changes is the element M", "TaO(OH)₂–OTaO(OH)₂ with each etchant"], "structures_ang": {"the separate cluster": ["O -0.142 1.440 -2.378", "Ta -0.532 1.682 -0.681", "O -2.404 2.093 -0.513", "O 0.510 3.146 0.005", "O -0.118 0.062 0.274", "Ta 0.558 -1.716 0.570", "O 1.246 -2.305 -0.937", "O -0.866 -2.887 1.118", "O 1.922 -1.690 1.924", "H -3.028 2.115 -1.255", "H 1.171 3.635 -0.509", "H -1.169 -3.655 0.610", "H 2.852 -1.922 1.772"], "the reactants' complex": ["O 2.251 -0.106 0.614", "Ta 1.194 -1.590 -0.128", "O 1.667 -2.297 -1.849", "O 2.212 -2.869 0.833", "O 0.064 -0.171 -0.869", "Ta -1.083 1.354 -0.652", "O -2.127 2.644 0.315", "O -2.419 0.888 -1.947", "O -0.075 2.604 -1.701", "O 0.342 1.698 1.054", "O -0.467 -2.189 0.739", "O -2.020 -0.054 0.810", "H 1.311 -1.909 -2.665", "H 2.608 -3.347 1.571", "H -2.305 0.251 -2.669", "H 0.693 2.378 -2.249", "H -2.328 2.806 1.248", "H 0.568 2.610 1.297", "H 1.183 1.167 1.002", "H 2.963 -0.319 1.237", "H -0.419 -2.902 1.395", "H -1.532 -0.918 0.928", "H -2.282 0.271 1.686"], "held point 1": ["O -1.535 1.268 -0.324", "Ta -1.459 -0.610 -0.482", "O -2.406 -0.724 -2.152", "O -2.915 -1.077 0.700", "O 0.337 -0.802 -1.153", "Ta 2.275 2.030 0.329", "O 3.110 1.287 -1.229", "O -1.272 -2.878 -0.493", "O 3.350 3.203 1.054", "O 0.614 2.894 -0.181", "O -0.329 -0.822 1.425", "O 1.912 0.614 1.612", "H -2.726 -1.541 -2.565", "H -2.926 -1.707 1.435", "H -0.710 -3.301 -1.163", "H -0.777 1.910 -0.317", "H 3.991 1.540 -1.547", "H -2.071 -3.423 -0.404", "H 0.430 3.836 -0.036", "H -0.824 -0.708 2.251", "H 0.525 -0.311 1.515", "H 1.092 -1.273 -0.774", "H 2.312 0.593 2.496"], "the products' complex": ["O -1.574 -3.782 1.996", "Ta -0.925 -2.306 1.316", "O 0.316 -2.661 -0.121", "O -2.320 -1.169 0.615", "O 0.031 -1.271 2.630", "Ta 0.795 1.692 -0.609", "O 0.235 3.446 -0.044", "O 2.682 2.030 -0.788", "O 0.411 2.008 -2.471", "O -1.355 1.049 -0.597", "O 1.120 -0.394 -1.361", "O 0.829 0.864 1.083", "H 0.583 -3.532 -0.455", "H -3.272 -1.354 0.613", "H 3.315 1.875 -0.070", "H -0.083 1.539 -3.157", "H 0.134 3.689 0.889", "H -1.718 0.252 -0.127", "H 0.176 -1.484 3.565", "H 0.858 -1.230 -0.894", "H 0.999 -0.551 -2.311", "H -1.847 1.132 -1.429", "H 0.611 0.159 1.729"]}, "notes_on_the_results": {"doubts": ["The highest point of the climb is held point 1, and no saddle, so the barrier is only a rough one."]}, "run_times": ["search by a learned potential (OrbMol-v2) plus a model of solvation, 6 runs (10 to 23 atoms): 83 to 1,072 s each on 16 vCPUs (AMD EPYC, Intel Xeon).", "convergence of saddles, with the descents to their ends, by B3LYP-D4 in C-PCM water, in PySCF, 2 runs (23 atoms): 485 to 1,043 s each on 8 vCPUs (AMD EPYC).", "relaxation of the lowest candidates by B3LYP-D4 in C-PCM water, in PySCF, 5 runs (13 to 23 atoms): 129 to 640 s each on 8 vCPUs (AMD EPYC, Intel Xeon).", "vibrations by B3LYP-D4 in C-PCM water, in PySCF, 4 runs (13 to 23 atoms): 232 to 1,018 s each on 16 vCPUs (AMD EPYC).", "def2-TZVPD single points in PySCF, in four functionals in SMD water, and in ωB97M-V also in C-PCM and a vacuum, 10 runs (3 to 23 atoms): 18 to 1,531 s each on 4 vCPUs (AMD EPYC, Intel Xeon).", "relaxation of the lowest candidates by B3LYP-D4 in C-PCM water, in PySCF, 3 runs (3 to 10 atoms): 17 to 128 s each on 4 vCPUs (AMD EPYC, Intel Xeon).", "vibrations by B3LYP-D4 in C-PCM water, in PySCF, 3 runs (3 to 10 atoms): 7 to 147 s each on 4 vCPUs (AMD EPYC).", "search by a learned potential (OrbMol-v2) plus a model of solvation, 2 runs (3 to 8 atoms): 10 to 170 s each on 4 vCPUs (AMD EPYC)."]}